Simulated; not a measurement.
{"step": "Si–H → bare Si + H on a nearby anion, in a cell of charge +1", "site": "a dangling bond on Si, backed by two Si and one Ge (a centre of the Pb family)", "place": "0.9 Å into the Si₀.₇₅Ge₀.₂₅ from interface 1, strained Si₀.₇₅Ge₀.₂₅(001) under SiO₂", "stack": "SiO₂ on strained Si₀.₇₅Ge₀.₂₅(001)", "series": ["H that leaves one passivated site, to end on a nearby anion (at H106, a dangling bond on Si, backed by two Si and one Ge (a centre of the Pb family)) in a stack of SiO₂ on strained Si₀.₇₅Ge₀.₂₅(001), by the charge", "the step X–H → bare X + H on a nearby anion, in a cell of charge +1 (X is the site's own atom), at the dangling bonds in a stack of SiO₂ on strained Si₀.₇₅Ge₀.₂₅(001)"], "model": "The clean cell has 208 atoms and is 10.9 × 10.9 Å in the plane. It repeats 18 Å of Si₀.₇₅Ge₀.₂₅ and 12 Å of amorphous SiO₂, with no vacuum. In the plane the Si₀.₇₅Ge₀.₂₅ has r²SCAN's lattice constant of Si (a = 5.444 Å). The alloy is ordered, but its atoms that bond to the film's anions are all Si, and so are those that bear H. Its band edges are those of a 16-atom cell of another order, which in r²SCAN lay within 0.06 eV (about 10% of the gap) of the mean of six random 64-atom ones. The film is one small, fully bonded network of about 2.2 g/cm³, which stands in for the glass. The channel's atoms with one, two and three bonds to O number 2, 5 and 2 at interface 1, and 2, 5 and 0 at interface 2. The cell has the bonds of a model of SiO₂ on Si(001). That is one of 48 networks that were annealed by switching bonds under a model of springs, with six H atoms on chosen sorts of site. The learned potential PET-MAD relaxed the lowest, and r²SCAN chose among eight for a low energy, a clean gap, a small field in the channel and a usual density. The cell was aged until 47 anneals and pushes with PET-MAD proposed nothing that r²SCAN put 0.01 eV lower. r²SCAN then relaxed its atoms and its period. A real interface has many local structures, and this is only one. The disorder of so small a cell leaves a built-in field of about 0.5 V/nm in the film, in HSE06, which shifts its levels with depth. The alloy's order has two planes of pure Si and two of half Ge in turn, which a trend with depth will follow. The three planes beside interface 2 have no Ge.", "method": "Plane-wave PAW DFT in our DFT code, with waves that fade out about a cutoff of 510 eV and end at 561, the one k-point (¼, ¼, ¼) and 0.01 eV of Gaussian smearing. A model of springs sketched routes for this step, with its possible partners and the sides from which they meet. A learned potential followed those, and proposed 4 routes. The meta-GGA r²SCAN took a single point at each one's top, and relaxed the ends of the lowest 2, with all atoms free in a fixed lattice. It ran a climbing-image nudged elastic band of five inner images on 1 of them. The values in the screened hybrid HSE06 and the double range-separated hybrid HISS are single points on r²SCAN's structures. A charge's periodic images are removed by this study's own solution of Komsa and Pasquarello's model for layered dielectrics. A band edge is the bulk's in the same functional, lined up by the potential in its layer. Every functional's start, top and end were solved with a search for lower electronic states. This is one step at one site of one model, and another mechanism can be lower. The energies have no vibrations, tunnelling or temperature.", "known_errors": "Against 10 measured activation energies of H₂'s reaction with dangling bonds and of the H's loss, with zero-point terms, HSE06 was 0.35 eV off on average (16% of their size). That missed our marks, but beat predicting no change between like cases. The others' mean misses were: HISS 0.36 eV (17%), r²SCAN 0.39 eV (18%). At the Si and Ge of a channel, its barriers counted from H₂ in the gas were on average 0.33 eV too low (21%), and its energies to free an H atom 0.48 eV too high (18%). Some of the measured barriers count from H₂ dissolved in the oxide, which could move that first error by 0.1 eV (6%) either way. Those are all in Si, SiGe, SiC or SiO₂, and no other material's, passivant's or step's energy was checked. In 162 cases drawn at random, a wider search from another seed found a top over 0.1 eV lower in r²SCAN for 11, by up to 1.05 eV (65% of its barrier). In 124 cases, VASP's r²SCAN barrier on the same structures differed by 0.01 eV on average (0.9%).", "notes": ["The hybrids' values are single points on r²SCAN's path.", "In HSE06, HISS and r²SCAN the start has a hole in the stack's own bands, or on atoms further from the site. Its energy then may depend on this thin cell, so no barrier or reaction energy uses it.", "In HSE06, HISS and r²SCAN the top has a hole in the stack's own bands, or on atoms further from the site. Its energy then may depend on this thin cell, so no barrier or reaction energy uses it."], "conventions": "The reaction energy is the end's less the start's. Each is this route's own local minimum, with the reactants or the products side by side, and their lowest form can lie well under it. Atoms keep their numbers in the clean stack, but for added ones and the site's own H, which follow those, and z runs across the layers. Each near atom is given in one periodic image, so a bond may cross the cell's edge. An IAO charge is an atom's charge in our DFT code's intrinsic atomic orbitals. This thin cell's gap is wider than the bulk's, so it can hold a carrier on atoms that it would leave in a thick layer.", "bonds_in_r²SCAN": {"broken": ["Si100–H209"], "formed": ["O108–H209"]}, "eV over the neutral passivated site alone and a hole at the valence edge of Si₀.₇₅Ge₀.₂₅": {"end": {"HSE06": 1.89, "HISS": 1.83, "r²SCAN": 2.13}}, "paths": {"r²SCAN": {"distance_along_it_angstrom": [0.0, 0.87, 1.87, 2.5, 3.15, 3.81, 4.48], "uncorrected_energy_eV": [0.0, 0.24, 1.96, 1.88, 1.8, 1.74, 1.69], "lengths_angstrom": {"Si100–H209": [1.49, 1.5, 2.08, 2.67, 3.32, 3.97, 4.59], "O108–H209": [3.07, 2.43, 1.17, 1.0, 0.98, 0.97, 0.97]}}}, "hydrogen's_vibrations_in_r²SCAN": {"moving_atoms_with_all_others_held": ["H209"], "harmonic_modes_per_cm": {"start": [581, 610, 2149], "top": ["837i", 1004, 1192], "end": [359, 1041, 3548]}, "zero_point_energy_to_add_eV": {"barrier": {"H": -0.071, "D": -0.05}, "reverse_barrier": {"H": -0.171, "D": -0.121}, "reaction_energy": {"H": 0.1, "D": 0.07}}}, "electrons_in_HSE06": {"gap of Si₀.₇₅Ge₀.₂₅, eV": 0.91, "start": {"iao_charges": {"H209": -0.06, "Si100": 0.07, "O108": -0.88}, "hirshfeld_spins": {"Ge25": 0.02, "Si22": 0.02, "Ge31": 0.02, "Ge33": 0.02}}, "top": {"iao_charges": {"H209": 0.27, "Si100": -0.24, "O108": -0.74}, "hirshfeld_spins": {"Si100": 0.02, "Ge25": 0.02, "Si22": 0.01, "Ge33": 0.01}}, "end": {"iao_charges": {"H209": 0.43, "Si100": -0.06, "O108": -0.73}, "hirshfeld_spins": {"Si100": 0.56}, "localised orbitals over the valence edge of Si₀.₇₅Ge₀.₂₅": [{"eV": 0.55, "spin": "down", "filling": 0.0, "largest_shares": {"Si100": 0.44}}]}}, "ends_in_r²SCAN": {"start": [{"atom": "H209", "bonds_angstrom": {"Si100": 1.489}}, {"atom": "Si100", "bonds_angstrom": {"H209": 1.489, "Si105": 2.306, "Si92": 2.319, "Ge93": 2.397}, "bond_angles_degrees": [99.5, 108.5, 110.6, 111.1, 112.3, 114.2]}, {"atom": "O108", "bonds_angstrom": {"Si97": 1.63, "Si90": 1.691}, "bond_angles_degrees": [117.8]}], "end": [{"atom": "H209", "bonds_angstrom": {"O108": 0.971}}, {"atom": "Si100", "bonds_angstrom": {"Si105": 2.294, "Si92": 2.306, "Ge93": 2.383}, "bond_angles_degrees": [99.4, 112.6, 113.7]}, {"atom": "O108", "bonds_angstrom": {"H209": 0.971, "Si97": 1.724, "Si90": 1.946}, "bond_angles_degrees": [113.8, 116.7, 123.2]}]}, "near_atoms_in_r²SCAN_angstrom": {"start": {"H209": [0.04, -1.33, 0.29], "O108": [-0.66, 1.63, -0.05], "Si100": [0.98, -2.26, -0.4], "Si97": [-2.17, 1.01, -0.05], "O107": [-1.91, -0.08, -1.22], "Si90": [0.05, 1.99, -1.55], "O197": [-2.67, 0.2, 1.25], "Ge93": [2.6, -0.96, -1.59], "Si82": [1.21, 0.43, -2.94], "O203": [2.04, 2.99, 0.85], "Si98": [1.23, 3.61, -0.41], "Si89": [-2.97, -1.12, -1.91], "Si92": [-0.17, -3.72, -1.8], "Si105": [2.36, -3.3, 1.12], "O174": [2.96, -2.01, 1.95], "O157": [0.28, 2.0, 3.73], "Si83": [-1.55, -2.45, -3.19], "O177": [-2.3, 1.63, 3.35], "Si81": [-1.42, 3.07, -3.09], "O208": [0.05, 4.62, 0.15], "Si102": [-3.79, 2.63, -0.51], "Si124": [-1.2, 2.38, 4.27], "O200": [1.78, -4.34, 2.26], "Si99": [-1.16, -5.3, -0.37]}, "top, those over 0.1 Å from the start": {"H209": [0.0, 0.0, 0.0], "O108": [-0.42, 1.09, -0.05], "Si100": [0.82, -1.89, -0.28], "O107": [-2.04, -0.05, -1.31], "Si90": [0.15, 1.88, -1.59], "Si82": [1.31, 0.39, -3.0], "Si89": [-3.03, -1.17, -1.98], "Si92": [-0.09, -3.59, -1.66], "Si105": [2.23, -3.15, 1.08], "Si102": [-3.66, 2.68, -0.44], "O200": [1.64, -4.21, 2.2]}, "end, those over 0.1 Å from the start": {"H209": [-0.26, 2.0, 0.83], "O108": [-0.64, 1.55, 0.05], "Si97": [-2.27, 1.01, -0.02], "Si90": [0.12, 2.0, -1.68], "O203": [1.98, 2.9, 0.81], "O157": [0.27, 2.02, 3.62]}}, "other_routes_in_r²SCAN": ["Its end relaxed to the start's bonds, or most of the way."], "run_times": ["r²SCAN relaxation in our DFT code (208 atoms): 37 s on 16 vCPUs (AMD EPYC).", "r²SCAN single point with a search for lower states in our DFT code, 4 runs (208 atoms): 97 to 180 s each on 16 vCPUs (AMD EPYC, Intel Xeon).", "sketches of the reaction's routes from a model of springs: 4 s on 2 vCPUs (AMD EPYC).", "searches for saddles and their ends with a learned potential, and not DFT (208 atoms): 14 s on one shared H100.", "r²SCAN single point in our DFT code, 4 runs (208 atoms): 65 to 448 s each on 16 vCPUs (AMD EPYC, Intel Xeon, Intel Xeon Platinum 8488C).", "r²SCAN relaxation of a reaction's end in our DFT code, 4 runs (208 atoms): 124 to 315 s each on 16 vCPUs (AMD EPYC, Intel Xeon).", "r²SCAN elastic band in our DFT code (208 atoms): 2,268 s on 16 vCPUs (Intel Xeon 6975P-C).", "HSE06 single point with a search for lower states in our DFT code, 4 runs (208 atoms): 424 to 1,242 s each on 32 vCPUs (AMD EPYC, AMD EPYC 9755, Intel Xeon).", "HISS single point with a search for lower states in our DFT code, 4 runs (208 atoms): 395 to 621 s each on 32 vCPUs (AMD EPYC).", "r²SCAN displacements of hydrogen in our DFT code, 3 runs (208 atoms): 412 to 519 s each on 16 vCPUs (AMD EPYC 9755, Intel Xeon)."]}